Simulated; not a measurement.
{"formula": "Rb2K3OsO6", "space_group": "C2/m", "property": "relaxed structure and formation energy", "method": {"name": "r²SCAN", "program": "dft", "known_error": "On oxides and halides in our tests, it missed measured formation enthalpies by 0.07 eV per atom and volumes by 1% on average. Its competing phases and elements may have used any of our builds. Put on one zero, their energies agreed within 0.13 meV per atom in nine of ten, but about one magnetic run in fifty ended in another state."}, "notes": ["A learned potential took the relaxation's first steps, and DFT finished it. No distortion of lower symmetry was looked for, except any that an order of spins or orbitals brings, so the crystal may be unstable against one.", "The values with spin–orbit coupling rest on a further run, with no atom moved and the spins started along c. All the others leave it out.", "The hull is built from a list of measured and predicted phases of these elements, in the same method. Most of those were relaxed by a learned potential and then loosely by DFT, which in a few left the potential's cell as it was.", "In our tests the cohesive energies of 22 transition metals missed by 0.4 eV per atom on average, and a compound carries its elements' errors in proportion.", "A label such as K1 counts that element's sites, in the structure's order.", "The formation energy is relative to bcc Rb, bcc K, hcp Os and O₂ molecules.", "Our list of phases has no other structure of this formula, so none was compared.", "Its gap is called direct or indirect in the zone of the magnetic cell, which is twice as large as the crystal's primitive cell and folds its bands.", "The magnetic orders were compared without spin–orbit coupling, which is strong on Os, and can change which is lowest.", "r²SCAN can choose the wrong magnetic order, or give one to a crystal that really has none."], "caution": "Some of these results are doubtful; see the notes after them.", "values": {"formation_energy_eV_per_atom": -1.507, "energy_above_hull_meV_per_atom": 12, "cohesive_energy_eV_per_atom": 3.94, "band_gap_eV": 0.23, "gap_is_direct": false, "least_direct_gap_eV": 0.27, "density_g_per_cm3": 4.48, "volume_Å3_per_atom": 17.76, "magnetic_order": "antiferromagnetic", "kind_of_order_is_decided_in_this_method": true, "net_moment_μB_per_formula_unit": 0.0, "formation_energy_with_spin_orbit_eV_per_atom": -1.51, "band_gap_with_spin_orbit_eV": 0.23, "dimensions_of_bonding": 3, "is_polar": false, "nearest_neighbours_Å": {"Os–O": 1.86, "K–O": 2.6, "Rb–O": 2.77}, "neighbours": {"Rb": "6 O (2 at 2.77, 2 at 2.79 and 2 at 2.81 Å)", "K1": "6 O (4 at 2.61 and 2 at 3.38 Å) [2 more O at 3.97 Å]", "K2": "6 O (2 at 2.60, 2 at 2.61 and 2 at 3.32 Å)", "Os": "6 O (2 at 1.86 and 4 at 1.93 Å) [OsO₆ octahedron]", "O1": "1 Os at 1.86 Å, 3 K (2 at 2.61 and 1 at 3.38 Å) and 2 Rb at 2.79 Å", "O2": "1 Os at 1.93 Å, 3 K (1 at 2.60, 1 at 2.61 and 1 at 3.32 Å) and 2 Rb at 2.77 and 2.81 Å"}, "shortest_distances_of_other_pairs_Å": {"K–Os": 3.58, "Rb–K": 3.6, "K–K": 3.67, "Rb–Os": 3.77, "Rb–Rb": 3.78}, "lowest_mixture_of_other_formulas": [{"formula": "Rb3K2OsO6", "space_group": "C2/m", "share_of_atoms": 0.667, "formation_energy_eV_per_atom": -1.507, "structure_is_from": "Alexandria"}, {"formula": "K5OsO6", "space_group": "C2/m", "share_of_atoms": 0.333, "formation_energy_eV_per_atom": -1.544, "structure_is_by_analogy": true}], "energy_above_that_mixture_meV_per_atom": 12}, "structure": {"cell": {"a": 6.572, "b": 11.328, "c": 6.14, "beta": 111.2}, "sites": [["Rb", "4g", 0, 0.1669, 0], ["K", "2c", 0, 0, 0.5], ["K", "4h", 0, 0.3381, 0.5], ["Os", "2b", 0, 0.5, 0], ["O", "4i", 0.3292, 0, 0.1847], ["O", "8j", 0.1842, 0.3797, 0.1982]], "relaxed_in": "r²SCAN", "before_relaxation": {"source": "a calculated one from the Alexandria database", "space_group": "C2/m", "cell": {"a": 6.653, "b": 11.519, "c": 6.293, "beta": 111.57}, "sites": [["Rb", "4g", 0, 0.1683, 0], ["K", "2c", 0, 0, 0.5], ["K", "4h", 0, 0.3446, 0.5], ["Os", "2b", 0, 0.5, 0], ["O", "4i", 0.3235, 0, 0.1835], ["O", "8j", 0.1828, 0.3814, 0.1966]]}}, "notes_on_the_results": {"notes": ["Spin–orbit coupling changes the gap by at most a third, and on average narrows the direct gaps by under a third of the least one, so the bands are taken not to be inverted by it.", "Without a U, the gap in r²SCAN of a compound with moments on an open d shell can be several times too narrow."]}, "run_times": {"relaxation_and_ground_state": ["The learned potential PET-MAD, first guess at the structure, which DFT may not use (12 atoms): 18 s on 4 vCPUs (AMD EPYC).", "r²SCAN single point, 2 runs (12 atoms): 24 s (150 k-points, light settings) and 35 s (40 k-points, spin-polarised) on 4 vCPUs (Intel Xeon).", "r²SCAN single point, 12 runs (spin-polarised): from 11 s (12 atoms, 150 k-points, light settings) to 51 s (24 atoms, 256 k-points) on 16 vCPUs (Intel Xeon), summing to 4.2 min.", "r²SCAN relaxation (12 atoms, 192 k-points, spin-polarised, 8 steps): 59 s on 16 vCPUs (Intel Xeon).", "r²SCAN single point with band energies, 3 runs (24 atoms, spin-polarised): from 16 s (32 k-points, bands at 14 k-points) to 95 s (256 k-points, bands at 104 k-points) on 16 vCPUs (Intel Xeon), summing to 3.4 min.", "r²SCAN+SOC single point with band energies, 2 runs (24 atoms, 32 k-points): 68 s (with a search for the band edges over many further k-points) and 81 s (bands at 14 k-points) on 16 vCPUs (Intel Xeon).", "Together these used 3.0 vCPU-hours."]}}